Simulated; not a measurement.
{"formula": "MnPd4Au3", "space_group": "I4/mmm", "property": "plasma frequency and Fermi velocity", "method": {"name": "r²SCAN", "program": "The DFT code and BoltzTraP2 26.3.1", "known_error": "In our tests on 28 metals, its plasma frequencies missed the measured ones by 13% in the median and were mostly too high, most of all in the magnets Fe and FeSn, at 1.7 and 2.6 times the measured."}, "notes": ["BoltzTraP2 interpolated the bands from 1066 irreducible k-points. The sums over the Fermi surface are at 300 K, without spin–orbit coupling. The plasma frequency is Drude's, unscreened. All electrons are taken to have one mean free path λ, which isn't calculated. Correlations that make electrons heavier are left out.", "These are the figures of the magnetic order that is given, and can change much with that order.", "The remaining notes are on the crystal's structure and ground state.", "A non-collinear magnetic order, of which none was calculated, may be lower.", "r²SCAN can give a metal moments that are too large, or that the real one lacks, and can choose the wrong order."], "caution": "The crystal's structure or ground state is in some doubt; see the notes after the results.", "values": {"plasma_frequency_eV": 5.26, "rms_fermi_velocity_1e5_m_per_s": 6.94, "resistivity_times_mean_free_path_1e-16_ohm_m2": 14.3, "lowest_plasma_frequency_eV": 5.25, "highest_plasma_frequency_eV": 5.26, "resistivity_times_mean_free_path_along_best_axis_1e-16_ohm_m2": 13.6, "resistivity_times_mean_free_path_along_worst_axis_1e-16_ohm_m2": 16.0, "spin_polarisation_of_current_percent": 40}, "structure": {"cell": {"a": 4.048, "c": 15.467}, "sites": [["Mn", "2a", 0, 0, 0], ["Pd", "8g", 0, 0.5, 0.1213], ["Au", "2b", 0, 0, 0.5], ["Au", "4e", 0, 0, 0.2511]], "relaxed_in": "r²SCAN", "starting_structure": "a calculated one from the Alexandria database"}, "ground_state": {"method": "r²SCAN", "program": "dft", "energy_above_hull_meV_per_atom": 6, "magnetic_order": "ferromagnetic", "kind_of_order_is_decided_in_this_method": false}, "notes_on_the_results": {"notes": ["The plasma frequency is 5.26 eV in the ab plane and 5.25 along c, with a root mean square of 5.26.", "The resistivity times λ is 13.6 × 10⁻¹⁶ Ω m² in the ab plane and 16.0 along c, with a harmonic mean of 14.3.", "The mean plasma frequency is 4.40 eV for the majority spin and 2.88 eV for the minority spin, which add in squares. In these sums the two spins have 0.16 and 0.18 states per eV and atom, with root-mean-square velocities of 8.46 and 5.22 × 10⁵ m/s. With one relaxation time, the current's spin polarisation is 40%, in favour of the majority spin.", "The remaining notes are on the crystal's structure and ground state.", "The magnetic order is undecided, since the lowest states are too close to rank with confidence."]}, "run_times": {"this_property": ["r²SCAN single point with band energies, 9 runs (8 atoms, 800 k-points, spin-polarised): from 14 s (bands at 65 k-points) to 37 s (bands at 320 k-points) on 16 vCPUs, summing to 3.6 min.", "BoltzTraP2, band interpolation and Boltzmann transport, 4 runs (8 atoms, 13 bands): from 16 s (65 irreducible k-points) to 34 s (1,066 irreducible k-points) on 4 vCPUs (Intel Xeon), summing to 1.8 min.", "Together these used 65 vCPU-minutes."]}}